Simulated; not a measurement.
{"formula": "KSrVCl6", "space_group": "P-31c", "property": "magnetocrystalline anisotropy and orbital moments", "method": {"name": "r²SCAN with spin–orbit coupling, in the projected form, by second variation", "program": "dft", "known_error": "Our tests hardly cover such a crystal, and so don't give its error. r²SCAN has no unique form for spins that can tilt. On 60 random magnets with small cells, in the DFT code but with older PAW data and coarser k-meshes, the spin–orbit part in its multicollinear form, which we trust less, differed from the projected form's by a median of 21%, and had the other sign for 6. In the projected form, second variation came within 10% of self-consistent runs for 56 of the 58 of those that had both."}, "notes": ["These values belong to the calculated collinear order, which may well not be the real one, and another order would have others.", "The anisotropy is for 0 K, and includes the dipolar energy. We haven't tested the orbital moments against measurements.", "The remaining notes are on the crystal's structure and ground state.", "In our tests on five chlorides and bromides, the gap in r²SCAN with a U was up to 1.5 eV too narrow.", "r²SCAN+U+rVV10 can choose the wrong magnetic order, or give one to a crystal that really has none."], "caution": "Some of these results are doubtful; see the notes after them.", "values": {"anisotropy_constant_MJ_per_m3": -0.1, "anisotropy_energy_meV_per_magnetic_atom": -0.16, "easy_plane_at_right_angles_to": "c", "direction_is_clear_of_the_known_error": null, "spin_magnetisation_T": 0.09, "orbital_moments_μB": {"spins along c": {"V": -0.02}, "spins along [1 −1 0]": {"V": -0.036}}}, "structure": {"cell": {"a": 7.02, "c": 12.213}, "sites": [["K", "2b", 0, 0, 0], ["Sr", "2c", "1/3", "2/3", 0.25], ["V", "2d", "2/3", "1/3", 0.25], ["Cl", "12i", 0.0515, 0.3911, 0.636]], "relaxed_in": "r²SCAN+U+rVV10 (U = 1 eV on V)", "starting_structure": "a calculated one from the Alexandria database"}, "ground_state": {"method": "r²SCAN+U+rVV10", "program": "dft", "energy_above_hull_meV_per_atom": 49, "magnetic_order": "ferromagnetic", "kind_of_order_is_decided_in_this_method": false}, "notes_on_the_results": {"notes": ["These values may be far off, even in sign, since it is an insulator whose V has 2 of one spin's d orbitals, and none of the other's, over 80% full.", "Spin–orbit coupling is added to the collinear state by second variation. In r²SCAN the spin moments within atomic spheres are V 1.74 μB. This calculation leaves out the U, so its moments and gap differ from the ground state's. Without spin–orbit coupling, and on a rough k-mesh, the gap is about 1.0 eV.", "The spins come out lying in the plane at right angles to c. Along c they cost 0.165 meV per magnetic atom more, so K = −0.101 MJ/m³. In our tests on insulators semilocal functionals have missed by as much as this K, so which direction is easiest is in some doubt.", "In meV per magnetic atom, the energy along [1 −1 0] less that along c is made of −0.164 from spin–orbit coupling in second variation and −0.001 from the dipolar fields between the atoms (without a sample's shape). Half the change in each element's spin–orbit energy is K +0.000, Sr +0.002, V −0.129, Cl −0.035. That splits what two elements cause together equally between them, and would add up to the first part if second order were exact.", "Orbital moments are means over a site's atoms, projected on orthogonalised (Löwdin) atomic orbitals, in second variation, and positive where parallel to the atom's spin.", "The anisotropy field 2|K|/M would be 2.84 T, but no field, magnetic hardness or energy product is given as a value where μ₀M is under 0.2 T.", "The dipolar part is summed over the spin density of the run without spin–orbit coupling. It leaves out each atom's field on itself, taking an atom to be all the points that lie nearest to it. With touching spheres as the atoms, it would be −0.002 meV per magnetic atom, in place of −0.001.", "In its projected form, r²SCAN sees the spin density only along the direction that is being tested, so a tilt of the spins away from that direction has no exchange field.", "The finest k-mesh has 384 points, with a smearing of 0.05 eV. The directions are compared by their free energies at that smearing. The PAW data and the cutoff, of 429 eV, are the defaults of the DFT code.", "The remaining notes are on the crystal's structure and ground state.", "The magnetic order is undecided, since the lowest states are too close to rank with confidence. The spins lie 7.0 Å or more apart and hardly couple, so they would be paramagnetic at all but the lowest temperatures.", "The gap depends on the order: in r²SCAN+U+rVV10 and on the same k-points, another state, with opposed spins and no net moment, has a gap that is 0.09 eV wider."]}, "run_times": {"this_property": ["r²SCAN single point, 2 runs (18 atoms, spin-polarised): 16 s (48 k-points) and 18 s (32 k-points) on 4 vCPUs (Intel Xeon).", "NumPy and SciPy, dipolar sum over the spin density: 26 s on 4 vCPUs (Intel Xeon).", "r²SCAN single point with force-theorem magnetic anisotropy, continued from the converged state (18 atoms, 48 k-points, 384-point k-mesh for the non-self-consistent bands, spin-polarised): 2.6 min on 4 vCPUs (Intel Xeon).", "Together these used 15 vCPU-minutes."]}}